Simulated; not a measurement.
{"formula": "TiW4B6", "space_group": "Cmmm", "property": "electric field gradients and quadrupole couplings", "method": {"name": "r²SCAN", "program": "dft", "known_error": "In our tests on 74 crystals, 83 quadrupole couplings of various elements lay typically 10% from the measured ones, and within 25% four times in five, though small ones can be far off."}, "notes": ["The gradients are for atoms at rest. Vzz is the tensor's principal value of largest size. A coupling is the size of eQVzz/h, for the isotope's tabulated quadrupole moment Q (Stone, IAEA, INDC(NDS)-0833, 2021). A site's number counts its element's sites in the structure's order.", "Spin–orbit coupling is left out, which can move the gradients at and beside W. In our tests it moved some heavy elements' by next to nothing, and Bi's in Bi₂Se₃ by over half.", "We haven't compared a gradient at W1 and W2 with measurement, so the known error doesn't cover it."], "caution": "Some of these results are doubtful; see the notes after them.", "structure": {"cell": {"a": 3.075, "b": 22.217, "c": 3.165}, "sites": [["Ti", "2a", 0, 0, 0], ["W", "4i", 0, 0.3848, 0], ["W", "4j", 0, 0.1947, 0.5], ["B", "4i", 0, 0.2732, 0], ["B", "4j", 0, 0.0816, 0.5], ["B", "4j", 0, 0.4606, 0.5]], "relaxed_in": "r²SCAN", "starting_structure": "a guess, made by putting other elements into another crystal's structure, and relaxing or resizing it with learned potentials"}, "values": {"sites": {"Ti": {"Vzz_1e21_V_per_m2": 0.5, "asymmetry": 0.22, "isotope": "49Ti", "quadrupole_coupling_size_MHz": 3.01, "highest_NQR_line_MHz": 0.643}, "W1": {"Vzz_1e21_V_per_m2": 6.5, "asymmetry": 0.13}, "W2": {"Vzz_1e21_V_per_m2": 5.63, "asymmetry": 0.22}, "B1": {"Vzz_1e21_V_per_m2": -0.27, "asymmetry": 0.38, "Vzz_axis": "along c", "isotope": "11B", "quadrupole_coupling_size_MHz": 0.261, "highest_NQR_line_MHz": 0.134}, "B2": {"Vzz_1e21_V_per_m2": 0.13, "asymmetry": 0.81, "Vzz_axis": "along b", "isotope": "11B", "quadrupole_coupling_size_MHz": 0.124, "highest_NQR_line_MHz": 0.069}, "B3": {"Vzz_1e21_V_per_m2": 0.13, "asymmetry": 0.7, "Vzz_axis": "along a", "isotope": "11B", "quadrupole_coupling_size_MHz": 0.126, "highest_NQR_line_MHz": 0.068}}}, "ground_state": {"method": "r²SCAN", "program": "dft", "energy_above_hull_meV_per_atom": 10, "magnetic_order": "none"}, "notes_on_the_results": {"notes": ["By Löwdin's projections, B1's p orbital along the axis of Vzz holds 0.94 electrons, and the two across it 0.87 each on average; B2's p orbital along the axis of Vzz holds 0.91 electrons, and the two across it 0.89 each on average; B3's p orbital along the axis of Vzz holds 0.85 electrons, and the two across it 0.91 each on average. These counts move charge from anions to cations, so they compare only between sites with like neighbours, and to about 0.03 electron. In our tests an imbalance of under 0.2 electron followed the gradient poorly.", "At Ti, W1 and W2, a coarser mesh of k-points may change the gradient by up to a quarter, or by 0.04 × 10²¹ V/m² where it is small.", "Where the asymmetry is near 1, Vzz's sign and axis say little."]}, "run_times": {"this_property": ["r²SCAN single point with electric field gradients, 2 runs (11 atoms): 8 s (960 k-points) and 14 s (2,520 k-points) on 16 vCPUs (AMD EPYC).", "r²SCAN single point (11 atoms, 960 k-points): 9 s on 16 vCPUs (AMD EPYC).", "Together these used 8.3 vCPU-minutes."]}}